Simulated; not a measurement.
{"formula": "SnI2", "space_group": "C2/m", "property": "Seebeck coefficient against doping and temperature", "of": {"carriers": "holes"}, "method": {"name": "Boltzmann equation at a constant relaxation time, on HSE06's bands with spin–orbit coupling, as our own script fitted them to its levels and r²SCAN's", "program": "The DFT code and BoltzTraP2 26.3.1", "known_error": "In our only tests with gaps over 1 eV in r²SCAN, on three oxides and TiCoSb, whose gaps reach 2.2 eV, it fell short of all 14 measured coefficients, typically by a third. Our checks add no k-points between the lines that a note describes, so a value can occasionally be off by several times what they show, above all where many bands cross near an edge, as in a supercell."}, "notes": ["Each mass is that of one parabolic band with as many holes and the same conductivity or Seebeck coefficient.", "The values without an axis are for grains of all orientations side by side. In so low a symmetry the axes are the conductivity's principal ones, which are found anew at each doping and temperature.", "While one sign of carrier conducts, the coefficient depends on how the relaxation time changes with energy, and not on its length. The second set of values has scattering in proportion to the density of states, which in doped crystals missed measurements by more, nearly always falling short, and sometimes had the wrong sign.", "Doping only moves the Fermi level in the static crystal's bands, which is crude at 10²¹ per cm³. Phonon drag and polarons are left out, and whether the crystal can be so doped or so heated isn't calculated.", "The remaining notes are on the crystal's structure and ground state.", "The gap of a halide in r²SCAN+rVV10 is typically 25 to 35% too narrow, by our tests.", "With spin–orbit coupling a gap in r²SCAN+rVV10 is usually too narrow, so it needn't be nearer the real one than the gap without."], "values": {"net_doping_per_cm3": [1e+18, 1e+19, 1e+20, 1e+21], "seebeck_coefficient_microvolt_per_K": {"300 K": [499, 304, 139, 53], "600 K": [620, 422, 235, 84], "900 K": [678, 480, 285, 104]}, "seebeck_coefficient_with_scattering_by_density_of_states_microvolt_per_K": {"300 K": [431, 236, 64, -15], "600 K": [531, 333, 144, 10], "900 K": [597, 399, 205, 45]}, "seebeck_coefficient_by_axis_microvolt_per_K": {"best conducting": {"300 K": [499, 305, 140, 50], "600 K": [618, 421, 234, 76], "900 K": [673, 475, 280, 95]}, "second": {"300 K": [504, 310, 145, 58], "600 K": [628, 431, 244, 91], "900 K": [686, 488, 293, 110]}, "third": {"300 K": [492, 297, 130, 51], "600 K": [610, 413, 227, 87], "900 K": [675, 477, 283, 110]}}, "conductivity_over_relaxation_time_1e18_per_ohm_m_s": {"300 K": [0.041, 0.4, 3.5, 19], "600 K": [0.027, 0.27, 2.5, 16], "900 K": [0.019, 0.19, 1.8, 13]}, "conductivity_over_relaxation_time_by_axis_1e18_per_ohm_m_s": {"best conducting": {"300 K": [0.052, 0.52, 4.6, 25], "600 K": [0.036, 0.35, 3.3, 20], "900 K": [0.024, 0.24, 2.3, 16]}, "second": {"300 K": [0.037, 0.37, 3.3, 20], "600 K": [0.026, 0.26, 2.5, 16], "900 K": [0.019, 0.19, 1.8, 13]}, "third": {"300 K": [0.032, 0.32, 2.7, 12], "600 K": [0.02, 0.2, 1.8, 10], "900 K": [0.014, 0.14, 1.3, 8.8]}}, "undoped_seebeck_coefficient_microvolt_per_K": {"900 K": -417}, "undoped_seebeck_coefficient_with_scattering_by_density_of_states_microvolt_per_K": {"900 K": -852}, "undoped_seebeck_coefficient_by_axis_microvolt_per_K": {"best conducting": {"900 K": -560}, "second": {"900 K": -152}, "third": {"900 K": -387}}, "undoped_conductivity_over_relaxation_time_1e18_per_ohm_m_s": {"900 K": 2e-05}, "undoped_conductivity_over_relaxation_time_by_axis_1e18_per_ohm_m_s": {"best conducting": {"900 K": 3.1e-05}, "second": {"900 K": 1.5e-05}, "third": {"900 K": 1.5e-05}}, "undoped_carriers_of_each_sign_per_cm3": {"900 K": 360000000000000.0}, "fermi_level_below_the_valence_band_top_eV": {"300 K": [-0.08, -0.02, 0.06, 0.19], "600 K": [-0.24, -0.12, 0.0, 0.17], "900 K": [-0.44, -0.26, -0.07, 0.14]}, "conductivity_mass_in_electron_masses": {"300 K": [0.69, 0.7, 0.8, 1.5], "600 K": [1.0, 1.0, 1.1, 1.8], "900 K": [1.5, 1.5, 1.6, 2.2]}, "seebeck_mass_in_electron_masses": {"300 K": [1.0, 1.1, 1.2, 1.8], "600 K": [1.3, 1.3, 1.4, 1.5], "900 K": [1.4, 1.4, 1.4, 1.3]}, "highest_power_factor_over_relaxation_time_1e10_W_per_m_K2_s": {"300 K": 7.2, "600 K": 16, "900 K": 19}, "doping_at_that_power_factor_per_cm3": {"300 K": 3e+20, "600 K": 3e+20, "900 K": 4e+20}, "seebeck_coefficient_at_that_power_factor_microvolt_per_K": {"300 K": 94, "600 K": 160, "900 K": 184}, "with_a_coefficient_of_at_least_100_microvolt_per_K": {"highest_power_factor_over_relaxation_time_1e10_W_per_m_K2_s": {"300 K": 7.2}, "doping_at_that_power_factor_per_cm3": {"300 K": 2e+20}, "seebeck_coefficient_at_that_power_factor_microvolt_per_K": {"300 K": 101}}, "gap_of_these_bands_eV": 2.01}, "structure": {"cell": {"a": 14.224, "b": 4.447, "c": 10.924, "beta": 92.15}, "sites": [["Sn", "2a", 0, 0, 0], ["Sn", "4i", 0.267, 0, 0.308], ["I", "4i", 0.0787, 0, 0.7308], ["I", "4i", 0.3528, 0, 0.9224], ["I", "4i", 0.3604, 0, 0.5609]], "relaxed_in": "r²SCAN+rVV10", "starting_structure": "a calculated one from the Materials Project"}, "ground_state": {"method": "r²SCAN+rVV10", "program": "dft", "energy_above_hull_meV_per_atom": 0, "magnetic_order": "none"}, "notes_on_the_results": {"notes": ["The bands are r²SCAN's, corrected by a fit to HSE06's own levels at 36 k-points. Near the edges the fit misses a point that is left out of it by about 4 meV, on average.", "The bands have a gap of 2.01 eV, against a gap of 1.70 eV in r²SCAN with spin–orbit coupling.", "Within 0.3 eV of their top, the valence bands have maxima at a point near k = (0.01, 0.23, −0.5) (2 valleys) and at the zone-boundary point k = (1, 0, 0) (one valley, 0.09 eV lower). Here k is in the reciprocal axes of the conventional cell. Valleys with a barrier of under 15 meV between them count as one. Where two bands cross, the interpolation can make the crossing look like a valley.", "The sums count the calculated bands' states within 1.2 eV of the band edges, with BoltzTraP2's limit on the Fermi function's argument (fd._FD_XMAX) set to 60. For the second set, our script finds the mean squared velocity at each energy in bins of 0.005 meV, on up to eight randomly shifted k-meshes.", "BoltzTraP2 interpolated the bands from 1,236 k-points that symmetry leaves distinct, and misses further points near the edges by about 1 meV. The crystal's lattice planes lie up to 10.9 Å apart, so each k-point near a band edge was put on a line of 16 across the zone, at right angles to those planes. As a check, the sums were repeated with lines of half as many, and with a Fourier series that is smoother from one line to the next, each time with other random shifts. That changes the given tables of Seebeck coefficients and conductivities by 1% or less, with a coefficient's size taken as at least 86 μV/K and at most 500.", "The undoped values hang on the gap, and the coefficient above all on the assumption that electrons and holes have the same relaxation time. At 900 K they hold only for a perfect crystal, since a real one's defects can outnumber so few carriers. At 300 and 600 K so few carriers cross the gap that they aren't given.", "The highest power factor is sought among the dopings of 10¹⁷ to 10²¹ per cm³ that give the coefficient the carriers' own sign, and leave the Fermi level within 0.5 eV of the gap. At 300 K its coefficient is under 100 μV/K in size, so the carriers' own conduction of heat would leave a poor thermoelectric."]}, "run_times": {"this_property": ["r²SCAN single point, 2 runs (9 atoms): 7 s (30 k-points) and 16 s (108 k-points) on 4 vCPUs (AMD EPYC).", "r²SCAN single point with band energies (9 atoms, 30 k-points, bands at 80 k-points): 6 s on 16 vCPUs (AMD EPYC).", "r²SCAN single point with band energies, 4 runs (9 atoms, 30 k-points): from 11 s (bands at 15 k-points) to 23 s (bands at 46 k-points) on 4 vCPUs (AMD EPYC), summing to 63 s.", "r²SCAN+SOC single point with band energies, 6 runs (9 atoms, 30 k-points): from 16 s to 42 s (both of those: bands at 59 k-points) on 16 vCPUs, summing to 3.2 min.", "Gaussian-process model of a hybrid's correction to the bands, 3 runs: 2 s each on 4 vCPUs (AMD EPYC), summing to 6 s.", "HSE06+SOC single point with band energies, 2 runs (9 atoms, 12 k-points, light settings): 78 s (bands at 12 k-points) and 99 s (bands at 18 k-points) on 16 vCPUs (AMD EPYC).", "r²SCAN+SOC single point with band energies, 10 runs (9 atoms, 30 k-points): from 40 s (bands at 98 k-points) to 3.0 min (bands at 99 k-points) on 16 vCPUs (Intel Xeon), summing to 17 min.", "BoltzTraP2, band interpolation and Boltzmann transport, 3 runs (9 atoms, 9 bands): from 13 s (623 irreducible k-points) to 27 s (1,236 irreducible k-points) on 4 vCPUs (AMD EPYC), summing to 64 s.", "BoltzTraP2, band interpolation and search for valleys (9 atoms, 9 bands, 260 irreducible k-points): 4 s on 4 vCPUs (AMD EPYC).", "Together these used 6.3 vCPU-hours."]}}